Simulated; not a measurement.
{"material": "amorphous Hf₈₅La₁₅ oxide", "family": "amorphous high-κ oxides", "design": {"base": "Hf", "second": "La", "second_percent": 15, "third": null, "third_percent": 0, "fourth": null, "fourth_percent": 0, "nitrogen": 0}, "nominal_atomic_percent": {"Hf": 29.06, "La": 5.13, "O": 65.81}, "method": "One cell of this glass, which learned potentials quenched from the melt and DFT then relaxed. One cell's values scatter about the glass's. Springs kept the hot anions from pairing. So fast a quench leaves more disorder than a real glass has, and the composition may really crystallise or unmix. VASP then calculated the cells in r²SCAN+rVV10 at one k-point, without spin. A cell counts as relaxed if no force is over 0.15 eV/Å. A learned potential proposes how the ions follow a strain or a field, and directions in which it slides are pinned. That can leave one cell's modulus a fifth too high. The moduli are Voigt's averages, an upper bound. Neighbours are counted within 1.32 times the cation's usual distance to its three nearest anions, and their means are over the cations. The mean bond length averages each kind of bond's median. The formation energy is from the elements' crystals and molecules, whose runs had their own cutoff and k-meshes, with no correction. The electrons' responses are plain r²SCAN's. The spectrum is of independent electrons on a finer mesh, with the empty bands raised by HSE06's shift. Tauc's line is fitted where α is 30,000 to 200,000 per cm, and no gap is given where it ends well below the cells' lowest transitions. The index is at 633 nm, from ε∞ in a finite field, with that spectrum's dispersion.", "check_against_measurements": {"summary": "Against measurements on dense films and bulk glasses of oxides and oxynitrides, this method's mean error, and its root-mean-square error in a change, were: density 1% low and 5% (45 cases); Young's modulus 18% low and 21% (29 cases); index 1% high and 3% (34 cases); dielectric constant κ 3% low and 37% (76 cases); Tauc gap 13% low and 23% (31 cases, and 1 with no value). Over amorphous materials of all sorts, they were 1% high and 2% for 50 bond lengths, and 1% high and 13% for 53 coordination numbers. No formation energy or thermal conductivity was compared.", "properties": {"density": {"bar": "met", "least_change_taken_as_resolved": "12%"}, "Young's modulus": {"bar": "missed, with an error in a change of 21% (23% among films), against a bar of 11% and 64% for predicting no change", "least_change_taken_as_resolved": "26%"}, "refractive index": {"bar": "missed, with an error in a change of 4.1% among films, against a bar of 3.5% and 19% for predicting no change", "least_change_taken_as_resolved": "7%"}, "dielectric constant κ": {"bar": "missed, with an error in a change of 37% (45% among films), against a bar of 15% and 90% for predicting no change", "least_change_taken_as_resolved": "57%"}, "Tauc gap": {"bar": "missed, with an error in a change of 23%, against a bar of 9% and 39% for predicting no change", "least_change_taken_as_resolved": "26%"}, "mean bond length": {"bar": "missed, with an error in a change of 2.7% among films, against a bar of 2% and 22% for predicting no change", "least_change_taken_as_resolved": "4%"}, "mean coordination number": {"bar": "missed, with an error in a change of 13% (15% among films), against a bar of 10% and 69% for predicting no change", "least_change_taken_as_resolved": "17%"}}}, "atoms_in_the_cell": {"Hf": 29, "La": 4, "O": 64}, "density_g_per_cm3": 9.316, "youngs_modulus_gpa": 141.129, "mean_coordination": 6.636, "mean_bond_length_angstrom": 2.177, "formation_energy_ev_per_atom": -3.756, "static_dielectric_constant": 19.658, "refractive_index": 2.115, "tauc_gap_ev": 5.414, "bulk_modulus_gpa": 118.317, "shear_modulus_gpa": 54.23, "electronic_dielectric_constant": 4.346, "hse06_gap_between_levels_at_gamma_ev": 5.121, "failures": [], "structure_from_the_learned_potential": {"cubic_cell_side_angstrom": 10.694, "positions_angstrom": {"Hf": [[9.46, 1.662, 7.422], [6.287, 4.393, 9.444], [5.49, 9.605, 1.184], [8.564, 9.693, 1.589], [7.23, 6.245, 6.533], [7.248, 0.945, 9.7], [0.174, 10.353, 9.458], [1.128, 2.555, 10.566], [7.949, 6.612, 0.675], [9.483, 9.153, 6.586], [3.678, 0.719, 8.985], [2.291, 8.366, 8.27], [0.787, 7.38, 0.589], [4.406, 6.16, 1.08], [6.488, 4.877, 3.338], [9.306, 3.847, 5.15], [6.36, 2.625, 6.599], [0.381, 0.621, 4.119], [1.802, 3.134, 6.114], [5.688, 7.836, 9.144], [1.708, 8.153, 4.395], [8.715, 3.337, 1.298], [2.364, 10.152, 1.408], [5.797, 9.97, 6.869], [2.61, 5.089, 9.349], [9.59, 6.648, 3.677], [4.665, 2.758, 1.286], [5.195, 8.083, 3.873], [3.736, 0.47, 4.381]], "La": [[3.824, 5.894, 6.158], [7.113, 1.304, 3.632], [1.651, 4.388, 2.827], [9.888, 5.53, 8.478]], "O": [[6.471, 9.817, 9.008], [0.109, 1.672, 8.943], [2.816, 2.455, 9.295], [0.776, 4.322, 9.678], [0.18, 8.812, 8.038], [9.436, 0.135, 3.035], [0.004, 5.23, 4.673], [8.269, 5.33, 2.18], [5.936, 7.855, 7.089], [9.944, 9.329, 0.281], [2.933, 1.563, 5.838], [7.643, 9.803, 6.153], [4.361, 4.507, 10.402], [4.751, 1.457, 2.852], [6.956, 0.279, 0.992], [10.532, 3.337, 6.85], [5.629, 0.981, 5.432], [4.169, 9.319, 8.263], [8.733, 7.845, 2.274], [2.752, 4.273, 4.861], [10.351, 8.261, 4.747], [8.104, 5.581, 4.613], [1.903, 10.004, 4.83], [1.34, 8.693, 2.308], [8.909, 7.227, 6.74], [10.693, 3.366, 1.402], [2.076, 0.795, 2.947], [4.555, 9.42, 5.273], [4.496, 8.109, 0.252], [2.185, 7.623, 6.349], [3.372, 7.105, 3.858], [7.109, 8.46, 0.367], [7.185, 6.289, 8.612], [8.143, 4.51, 10.356], [5.82, 6.427, 4.933], [6.153, 3.585, 4.822], [0.366, 6.357, 2.376], [2.441, 4.524, 7.452], [1.826, 8.93, 10.4], [5.893, 6.77, 2.395], [6.068, 6.109, 10.613], [6.623, 3.259, 1.978], [7.683, 2.365, 8.282], [8.719, 3.051, 3.379], [5.333, 1.161, 7.864], [9.725, 6.705, 10.511], [8.75, 1.686, 0.164], [2.659, 2.955, 1.207], [0.49, 2.563, 4.5], [4.507, 4.569, 2.409], [2.412, 6.056, 0.744], [2.002, 10.507, 8.403], [10.312, 0.328, 6.024], [5.871, 2.433, 10.245], [8.203, 2.064, 5.778], [3.998, 9.487, 2.638], [9.008, 10.613, 8.434], [1.073, 0.613, 0.413], [5.585, 4.301, 7.531], [8.237, 4.507, 6.859], [6.548, 9.424, 2.985], [1.332, 6.727, 9.165], [3.877, 6.702, 8.637], [4.075, 0.248, 0.271]]}}, "structure_relaxed_by_dft": {"cubic_cell_side_angstrom": 10.639, "positions_angstrom": {"Hf": [[9.382, 1.73, 7.454], [6.328, 4.217, 9.378], [5.462, 9.571, 1.076], [8.488, 9.515, 1.687], [7.178, 6.133, 6.474], [7.233, 0.898, 9.647], [0.104, 10.266, 9.473], [1.049, 2.569, 10.509], [7.915, 6.509, 0.69], [9.409, 9.178, 6.542], [3.577, 0.705, 8.82], [2.237, 8.301, 8.202], [0.796, 7.453, 0.778], [4.4, 6.1, 0.992], [6.419, 4.806, 3.288], [9.311, 3.769, 5.109], [6.276, 2.579, 6.533], [0.37, 0.529, 4.126], [1.825, 3.066, 6.107], [5.742, 7.741, 9.066], [1.701, 8.071, 4.243], [8.677, 3.315, 1.305], [2.377, 10.271, 1.388], [5.686, 9.88, 6.808], [2.589, 5.06, 9.284], [9.5, 6.761, 4.044], [4.609, 2.709, 1.25], [5.185, 8.011, 3.758], [3.694, 0.449, 4.376]], "La": [[3.796, 5.905, 6.109], [7.058, 1.266, 3.589], [1.685, 4.444, 2.832], [9.885, 5.686, 8.453]], "O": [[6.362, 9.726, 9.049], [0.117, 1.625, 8.9], [2.746, 2.429, 9.218], [0.742, 4.301, 9.553], [0.009, 8.653, 8.057], [9.339, 0.095, 3.068], [0.002, 5.236, 4.773], [8.132, 5.185, 2.139], [5.861, 7.748, 7.012], [9.892, 9.181, 0.359], [2.978, 1.485, 5.969], [7.56, 9.808, 6.196], [4.338, 4.446, 10.306], [4.701, 1.371, 2.782], [6.992, 0.259, 0.975], [10.527, 3.274, 6.83], [5.554, 0.936, 5.393], [4.084, 9.308, 8.122], [8.684, 7.676, 2.42], [2.778, 4.188, 4.832], [10.358, 8.541, 4.736], [8.026, 5.398, 4.565], [1.951, 9.945, 4.787], [1.3, 8.899, 2.314], [8.804, 7.248, 6.109], [0.004, 3.489, 1.395], [2.078, 0.88, 2.979], [4.546, 9.309, 5.175], [4.518, 8.034, 0.183], [2.119, 7.577, 6.273], [3.374, 7.025, 3.749], [7.12, 8.369, 0.407], [7.474, 6.549, 8.53], [8.131, 4.494, 10.268], [5.797, 6.374, 4.851], [6.038, 3.524, 4.787], [0.565, 6.661, 2.802], [2.492, 4.472, 7.404], [1.812, 8.918, 10.386], [5.899, 6.684, 2.29], [6.071, 6.027, 10.408], [6.567, 3.15, 1.965], [7.563, 2.457, 8.286], [8.706, 2.941, 3.352], [5.324, 1.14, 7.831], [9.791, 6.561, 0.052], [8.755, 1.717, 0.098], [2.607, 2.924, 1.167], [0.501, 2.508, 4.502], [4.461, 4.521, 2.346], [2.373, 6.047, 0.808], [1.869, 10.393, 8.347], [10.234, 0.377, 6.059], [5.832, 2.397, 10.195], [8.108, 2.074, 5.789], [3.993, 9.401, 2.532], [8.873, 10.608, 8.46], [0.94, 0.635, 0.463], [5.709, 4.431, 7.437], [8.366, 4.549, 6.875], [6.539, 9.355, 2.91], [1.345, 6.702, 9.131], [3.837, 6.678, 8.57], [4.048, 0.293, 0.175]]}}, "run_times": ["melt and quench on the learned potential PET-MAD-S 1.6 (with VASP's single points, to correct its pressure), 6 runs (97 to 102 atoms): 3,233 to 6,930 s each on 4 vCPUs (AMD EPYC, Intel Xeon).", "r²SCAN+rVV10 relaxation in VASP, 6 runs (97 to 102 atoms): 569 to 1,475 s each on 16 vCPUs (AMD EPYC).", "r²SCAN response to a field in VASP, 4 runs (97 to 102 atoms): 2,121 to 3,089 s each on 16 vCPUs (AMD EPYC, Intel Xeon).", "r²SCAN+rVV10 force constants in VASP, 4 runs (97 to 102 atoms): 677 to 1,576 s each on 16 vCPUs (AMD EPYC, Intel Xeon).", "r²SCAN+rVV10 elastic constants in VASP, 6 runs (97 to 102 atoms): 1,070 to 6,601 s each on 16 vCPUs (AMD EPYC, Intel Xeon).", "HSE06 levels in VASP, 4 runs (97 to 102 atoms): 211 to 389 s each on 16 vCPUs (AMD EPYC, Intel Xeon).", "r²SCAN optical spectrum in VASP, 4 runs (97 to 102 atoms): 599 to 1,432 s each on 16 vCPUs (AMD EPYC, Intel Xeon)."]}